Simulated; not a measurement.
{"formula": "BaCl2·H2O", "space_group": "Pnma", "property": "point defect", "of": {"defect": "La on Ba's site"}, "method": {"name": "r²SCAN supercell at one k-point, searched from several starting structures in PBEsol, corrected for its size, and set against HSE06's band edges", "program": "VASP 6.6.1, with our DFT code for the band edges and the permittivity, and pydefect 0.10.1 for the correction"}, "notes": ["Charges from +1 to −3 were calculated, in a supercell of 72 atoms whose images lie 10.2 Å apart. There, at one mean-value k-point, away from Γ, VASP relaxed 24 defect structures with PBEsol, and then, with r²SCAN, the best at each charge that the defect held. A relaxation stops, often at its first step in the second functional, once it is predicted to gain under 4 meV more in the first or 8 meV in the second, and that gain is counted. One that runs out of steps may have up to 50 meV left. The size correction (after Kumagai and Oba) uses a static permittivity of 7.0 to 11.5 by axis.", "This La has its usual valence at a charge of +1, so at −1 and −3 the last electrons may be trapped on the host's atoms beside it. Only the nearest neighbours are listed, so longer bonds may be left out.", "The remaining notes are on the crystal's structure and ground state.", "The gap in r²SCAN is typically 20 to 30% too narrow, by our tests."], "caution": "Some of these results are doubtful; see the notes after them.", "structure": {"cell": {"a": 11, "b": 4.515, "c": 9.124}, "sites": [["Ba", "4c", 0.1916, 0.25, 0.1013], ["O", "4c", 0.1535, 0.25, 0.5912], ["H", "4c", 0.0824, 0.25, 0.6551], ["H", "4c", 0.1185, 0.25, 0.494], ["Cl", "4c", 0.3783, 0.25, 0.8297], ["Cl", "4c", 0.3967, 0.25, 0.377]], "relaxed_in": "r²SCAN", "starting_structure": "a calculated one from the Materials Project"}, "values": {"stable_charges": null, "transition_levels": null, "formation_energy_with_fermi_level_at_valence_band_top_eV": null, "formation_energy_with_fermi_level_in_mid_gap_eV": null}, "ground_state": {"method": "r²SCAN", "program": "our DFT code", "energy_above_hull_meV_per_atom": 1, "magnetic_order": "none"}, "notes_on_the_results": {"notes": ["The band edges are HSE06's, by our DFT code, 6.6 eV apart. Aligned by the mean electrostatic potential, HSE06's valence-band top lies 0.56 eV below r²SCAN's, and its conduction-band bottom 0.16 eV above r²SCAN's, whose gap is 5.89 eV with the supercell's settings. Unless it is said below, a deep level stays put while those edges move, so its depth changes by that edge's shift.", "The defect's levels aren't settled, since at a charge of −3 a run didn't finish or didn't settle.", "The study goes on without counting those runs of the defect, so none of the numbers below is settled. As the Fermi level rises through the gap, the defect's charge goes from +1 to −1, then −3. (+1/−1) lies 4.19 eV above the valence-band top and 2.42 eV below the conduction-band bottom. It takes more than one electron at once (negative U), and there the charge 0 lies 1.41 eV higher. (−1/−3) lies 5.62 eV above the valence-band top and 0.99 eV below the conduction-band bottom. It takes more than one electron at once (negative U), and there the charge −2 lies 1.01 eV higher. A missing state could only deepen the donor level.", "At a charge of +1, it has 2 O at 2.65 Å, 7 Cl at 2.90 to 3.23 Å and 4 H at 3.08 to 3.24 Å, where Ba had 2 O at 2.83 Å, 7 Cl at 3.17 to 3.38 Å and 4 H at 3.23 to 3.39 Å. At a charge of −1, it has 2 O at 2.25 Å, 4 H at 2.89 to 3.02 Å and 6 Cl at 3.02 to 3.29 Å, where Ba had 2 O at 2.83 Å, 7 Cl at 3.17 to 3.38 Å and 4 H at 3.23 to 3.39 Å (of which 1 Cl is now 3.61 Å away), and lies 0.3 Å off the site, and 2 H atoms have moved 2.0 to 2.5 Å off their sites. At a charge of −3, it has 5 H at 2.22 to 3.33 Å, 2 O at 2.29 Å and 5 Cl at 3.09 to 3.26 Å, where Ba had 2 O at 2.83 Å, 7 Cl at 3.17 to 3.38 Å and 4 H at 3.23 to 3.39 Å (of which 2 Cl are now 4.23 to 4.41 Å away), and lies 0.9 Å off the site, and 2 H atoms have moved 2.0 to 2.4 Å off their sites.", "Formation energy, not settled: 0.86 eV with the Fermi level in mid-gap (−2.45 eV at the valence-band top and −2.67 eV at the conduction-band bottom), under the conditions of growth that favour the defect most, with chemical potentials, counted from the elements at 0 K, of −7.79 eV for La and −6.45 eV for Ba, in equilibrium with Cl₂ gas at 1000 K and 1 bar, H₂ gas at 1000 K and 1 bar, solid BaCl₂·2H₂O from the Materials Project and solid La(OH)₂Cl (structure by analogy). Where the energy is below zero, the defect would form until it had moved the Fermi level. These energies put the crystal 1 meV per atom above its competing phases of other formulas, which is within the functional's error, so it is taken as level with them, which narrows the chemical potentials' range or fixes them.", "At a charge of −1 and −3 at least one starting structure didn't settle, or rearranged the whole cell, and is left out. Where La has a partly filled d or f shell, its levels are less sure, since r²SCAN misplaces such a shell."], "on_the_method": {"known_error": "Twenty donors' levels were 0.15 eV from measured ones on average, but the seven deeper than 0.1 eV were 0.4 off and the worst 1.4; formation energies were 0.5 eV off for Schottky and Frenkel pairs, nearly all in halides, and a like calculation of neutral oxygen vacancies was 0.8 eV off."}}, "run_times": {"this_property": ["Our DFT code, r²SCAN single point (24 atoms, 24 k-points): 13 s on 4 vCPUs (AMD EPYC).", "Our DFT code, HSE06 single point with band energies (24 atoms, 12 k-points, bands at 2 k-points): 88 s on 16 vCPUs (AMD EPYC).", "Our DFT code, r²SCAN single point with band energies (24 atoms, 48 k-points, bands at 4 k-points): 22 s on 4 vCPUs (AMD EPYC).", "Our DFT code, r²SCAN DFPT Γ-point phonons, permittivity and Born charges with their ground state (24 atoms, 24 k-points, further k-points of its own for the field's response): 49 s on 16 vCPUs (AMD EPYC).", "pydefect, finite-size charge corrections, 28 runs: 2 to 3 s each on 4 vCPUs, summing to 66 s.", "Its runs, timed or not, include those on the perfect crystal, and any on an element, but not those behind its hull of competing phases."]}}